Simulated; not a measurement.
{"formula": "Zr8Sn4CN3", "space_group": "P-3m1", "property": "plasma frequency and Fermi velocity", "method": {"name": "r²SCAN", "program": "The DFT code and BoltzTraP2 26.3.1", "known_error": "In our tests on 28 metals, its plasma frequencies missed the measured ones by 13% in the median and were mostly too high, most of all in the magnets Fe and FeSn, at 1.7 and 2.6 times the measured."}, "notes": ["BoltzTraP2 interpolated the bands from 1593 irreducible k-points. The sums over the Fermi surface are at 300 K, without spin–orbit coupling. The plasma frequency is Drude's, unscreened. All electrons are taken to have one mean free path λ, which isn't calculated. Correlations that make electrons heavier are left out."], "values": {"plasma_frequency_eV": 4.91, "rms_fermi_velocity_1e5_m_per_s": 6.59, "resistivity_times_mean_free_path_1e-16_ohm_m2": 14.3, "lowest_plasma_frequency_eV": 2.31, "highest_plasma_frequency_eV": 5.78, "resistivity_times_mean_free_path_along_best_axis_1e-16_ohm_m2": 10.5, "resistivity_times_mean_free_path_along_worst_axis_1e-16_ohm_m2": 52.2}, "structure": {"cell": {"a": 3.323, "c": 29.271}, "sites": [["Zr", "2d", "1/3", "2/3", 0.0432], ["Zr", "2d", "1/3", "2/3", 0.2081], ["Zr", "2d", "1/3", "2/3", 0.5425], ["Zr", "2d", "1/3", "2/3", 0.7068], ["Sn", "2d", "1/3", "2/3", 0.3753], ["Sn", "2d", "1/3", "2/3", 0.874], ["C", "1a", 0, 0, 0], ["N", "1b", 0, 0, 0.5], ["N", "2c", 0, 0, 0.2505]], "relaxed_in": "r²SCAN", "starting_structure": "a calculated one, made by putting other elements into a structure from the Materials Project or the Crystallography Open Database and relaxing it with the learned potential PET-OMat"}, "ground_state": {"method": "r²SCAN", "program": "dft", "energy_above_hull_meV_per_atom": 43, "magnetic_order": "none"}, "notes_on_the_results": {"notes": ["The plasma frequency is 5.78 eV in the ab plane and 2.31 along c, with a root mean square of 4.91. On their own k-mesh, these sums have 0.37 states per eV and atom at the Fermi level.", "The resistivity times λ is 10.5 × 10⁻¹⁶ Ω m² in the ab plane and 52.2 along c, with a harmonic mean of 14.3."]}, "run_times": {"this_property": ["r²SCAN single point with band energies, 8 runs (16 atoms, 225 k-points): from 11 s (bands at 48 k-points) to 71 s (bands at 797 k-points) on 16 vCPUs (AMD EPYC), summing to 4.8 min.", "BoltzTraP2, band interpolation and Boltzmann transport, 4 runs (16 atoms): from 7 s (15 bands, 305 irreducible k-points) to 20 s (15 bands, 1,593 irreducible k-points) on 4 vCPUs (AMD EPYC), summing to 48 s.", "Together these used 80 vCPU-minutes."]}}